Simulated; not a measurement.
{"step": "Ir(Me-amd)(CO)2* → Ir(Me-amd)(CO)* + CO*", "covered_by": "C2H5*, 8 in the cell, or 5.0 a nm²", "abbreviations": {"Me-amd": "N,N'-dimethylacetamidinate, C4H9N2"}, "face": "Ir(111)", "about": "Part of a network of reactions for the thermal atomic layer deposition of Ir on itself. The slab was cut from the crystal at rev-vdW-DF2's lattice (a = 3.859 Å), and is 11.1 Å thick, with its lowest 67% of atoms held. In rev-vdW-DF2's tests of this slab with Cl, CO and an adatom, a finer k-mesh than the energies' moved an energy of adsorption by up to 0.02 eV (1.0%), a wider cell (where the site was the same) by 0.05 eV (2.3%), and more held layers by 0.06 eV (2.9%), where the percentages are of those energies' mean size.", "method": "Plane-wave PAW DFT in our DFT code. rev-vdW-DF2 made the structures and vibrations, from starts that learned potentials proposed, and r²SCAN+rVV10, optB88-vdW and RPBE are single points on those structures. optB88-vdW is close kin to rev-vdW-DF2, so their agreement shows little. RPBE has no dispersion, so it binds large fragments too weakly, to the slab and to each other. A star marks what is adsorbed. Energies are electronic, with no zero-point energy unless they say so. PET-MAD ran with D3 dispersion. The slab is Ir150, with its lowest 100 atoms held, in a cell of 1.61 nm² by 30 Å, with a dipole correction. Its k-mesh is 2×2 shifted for structures and 3×3 shifted for energies, which are extrapolated from a Gaussian smearing of 0.2 eV. Each energy had a search for lower electronic states. rev-vdW-DF2's also tested for a magnet, and the other methods have spin only where it found one. In a bond or a structure the slab's atoms are marked (s) and the layer's (l), and z is from the slab's highest atom under the layer alone. Atoms count as bonded within 1.22 times the sum of their covalent radii plus 0.1 Å, and hollows of different stacking aren't told apart. Wavenumbers are with the slab held still, so by the reduced mass the stretch of a bond to one of its atoms is too low, by up to about half where that atom is much the lighter. The layer is held still too, so the stretch of a heavy atom's bond to one of its light atoms can be several times too low. The layer's copies are spectators, and whatever the equation names is added to them. Every structure has that same count, which stay whole on the slab but are arranged anew, and its energy is taken against the layer alone, as its own search arranged it, which needn't be the lowest way. What is added can squeeze the spectators into the rest of a small cell, which can cost more than on a wide face at this coverage. Only a metal atom that is added, bare or in a complex, may bond to spectators, and not if one of its ligands is their like. Any other bond to one counts as another species, and so as another step. Whether such a layer would form, or last at a process's temperature, isn't tested here. Each reactant and product is at its lowest found, in a cell of its own with the whole layer. But Ir(Me-amd)(CO)2* was sought by landing the free molecule, so a lower form may lie behind a barrier. A path may pass through such a form, and the values still count from the given one.", "the_layer_alone_in_rev-vdW-DF2": {"copies_by_their_bonds": {"C to 1 Ir": 8}}, "search": "The learned potential PET-MAD began 18 scans and 40 guesses with the bonds half made, tried tops in 112 further arrangements of the spectators, and refined the lowest. DFT tried 1 of its lowest paths, and a lower one may exist. Moves between sites, of the spectators too, are taken to be faster than the step.", "known_errors": ["Against 15 barriers of small molecules on Ru, Rh, Ir and NiAl, derived from measurements (three are those of functionals that match molecular beams, one of them RPBE), the mean absolute error was 0.41 eV (46% of the mean size) in rev-vdW-DF2, 0.50 (55%) in r²SCAN+rVV10, 0.35 (39%) in optB88-vdW and 0.16 (18%) in RPBE. On average rev-vdW-DF2 put the 7 from the gas 0.56 eV (77%) too low, the 5 splittings on the surface 0.29 eV (31%) too low and the 3 recombinations 0.28 eV (22%) too high. In rev-vdW-DF2, 29 differences between them of over 0.2 eV (0.87 on average) were 58% off, and 86% had the right sign. So rev-vdW-DF2 missed our pass mark (0.2 eV and 25%, with differences under 50% off and 85% right in sign). RPBE met it. Trends between faces are barely tested. No measured case had a halogen, a precursor or a large ligand, or was on Mo or a silicide.", "In all 26 whole reactions that were checked against tabulated enthalpies (of metal halides, carbonyls and RuO₄), all four methods put the way from the gaseous precursor to the film too far uphill, by a mean 1.6 to 1.9 eV a molecule (47% to 57% of the mean size). Their spread doesn't show this error, and how it's shared among the steps is unknown.", "That check is of clean faces. Among spectators only two values were checked, water's binding among O on Ru and CO's barrier to burning among O on Rh (with 0.44 of a layer, against the measured 0.5), and the mean absolute error was 0.18 eV (20% of the mean size) in rev-vdW-DF2, 0.33 (37%) in r²SCAN+rVV10, 0.18 (21%) in optB88-vdW and 0.27 (30%) in RPBE. These are too few for a pass.", "A lower arrangement may exist. A fragment that is no step's reactant has seldom had such a start.", "Of 161 random states and tops on covered faces, a search twice as long from another seed found one lower by over 0.1 eV for 29 (18%), by 1.12 eV at most, and only a higher one for 25. It found one for 1 of the 2 that had none.", "In 14 random cases with no spin in the narrower cells, VASP's r²SCAN+rVV10 gave the saddles' heights over their two ends within 0.008 eV of this program's on average (1.0% of their mean size), and 0.04 eV at worst."], "outcome": "The top is a saddle that was converged on DFT's forces, with a negative curvature along its mode. DFT relaxations from its two sides gave the structures before and after it. Those could stop at 0.05 eV/Å, so either may be a shelf and no true minimum.", "top_above_the_reactants_eV": {"covered": {"rev-vdW-DF2": 0.32, "r²SCAN+rVV10": 0.34, "optB88-vdW": 0.37, "RPBE": 0.44, "range": "0.12 eV, 33% of their mean size (0.05 eV without RPBE)"}, "clean": {"rev-vdW-DF2": 0.07, "r²SCAN+rVV10": -0.04, "optB88-vdW": 0.14, "RPBE": 0.82}}, "top_above_the_free_molecule_eV": {"covered": {"rev-vdW-DF2": -0.99, "r²SCAN+rVV10": -1.63, "optB88-vdW": -0.93, "RPBE": 2.41, "range": "4.04 eV, 271% of their mean size (0.70 eV without RPBE)", "signs": "differ, but only by RPBE's"}, "clean": {"rev-vdW-DF2": -3.32, "r²SCAN+rVV10": -4.0, "optB88-vdW": -3.21, "RPBE": -0.64}}, "rise_of_the_top_from_the_clean_face_eV": {"rev-vdW-DF2": 2.33, "r²SCAN+rVV10": 2.37, "optB88-vdW": 2.29, "RPBE": 3.05, "range": "0.76 eV, 30% of their mean size (0.08 eV without RPBE)", "signs": "agree"}, "entrance": "PET-MAD pressed the molecule through the layer onto the slab and lifted it off in several ways, and DFT relaxed only the highest point of the lowest one or two, with the height of its centre held and springs that keep its bonds from stretching far, which can raise it. A point whose layer then moved by over 0.8 Å is passed over, so the easiest way in may be lower. It lay 5.6 Å from the slab, and at 0.80 eV against the free molecule in rev-vdW-DF2. It was still 1.3 Å above the layer there, so that energy probably comes from bending the molecule or rearranging the layer, which weren't told apart. It may be a real cost of getting ready to bind, or may be the search's. The layer moved by up to 0.8 Å in that relaxation, so a point further in may lie higher.", "rates": {"about": "By transition-state theory, at kT/h over the highest in free energy of the top and the two sides, with no tunnelling, diffusion or count of equivalent paths. Where two fragments meet, a constant is per site, and is to be multiplied by both coverages. The adsorbate's atoms vibrate harmonically on a rigid slab, with imaginary modes and those under 50 cm⁻¹ raised to that, which understates the entropy of what is loosely bound. They leave out the layer's own vibrations and the entropy of its arrangements. The products apart have no energy here, so no rise to them is counted.", "°C": [200, 300, 400], "forward": {"rev-vdW-DF2_zero_point_change_to_the_top_eV": -0.05, "rev-vdW-DF2_prefactor_over_the_top_at_300_°C_per_s": "1.9e+13", "log10_rate_constant_per_s": {"rev-vdW-DF2": [10.3, 10.9, 11.3], "r²SCAN+rVV10": [10.1, 10.7, 11.1], "optB88-vdW": [9.7, 10.4, 10.9], "RPBE": [9.0, 9.8, 10.4], "range": [1.3, 1.1, 0.9], "range_without_RPBE": [0.6, 0.5, 0.4]}}, "from_the_gas": {"about": "Of an ideal gas that is trapped at every collision, and then either leaves or takes this step, on 15 sites a nm². It assumes a free way to where the path begins, which may be a ready hole in the layer, so the real chance may be orders of magnitude lower.", "collisions_per_site_and_s_at_10_Pa": [4400.0, 4000.0, 3700.0], "log10_chance_per_collision_if_the_way_in_is_free": {"rev-vdW-DF2": [0.0, -0.1, -0.8], "r²SCAN+rVV10": [0.0, 0.0, 0.0], "optB88-vdW": [0.0, -0.4, -1.3], "RPBE": [-34.1, -29.5, -26.2], "range": [34.1, 29.5, 26.2], "range_without_RPBE": [0.0, 0.4, 1.3]}}}, "in_rev-vdW-DF2": {"apart": {"Ir(Me-amd)(CO)2*": "Ir to 3 Ir; C to 1 Ir (×2)"}, "along_the_path": {"before": {"eV_against_the_top_on_the_structures_mesh": -0.29, "parting_Ir1–C17_Å": 2.04, "bonded": "Ir to 3 Ir; C to 1 Ir (×2)"}, "top": {"eV_against_the_top_on_the_structures_mesh": 0.0, "parting_Ir1–C17_Å": 2.25, "bonded": "Ir to 3 Ir; C to 2 Ir; C to 1 Ir"}, "after": {"eV_against_the_top_on_the_structures_mesh": -0.38, "parting_Ir1–C17_Å": 3.14, "bonded": "Ir to 3 Ir; C to 3 Ir; C to 1 Ir"}}, "at_the_top": {"bonds_to_the_slab_Å": {"Ir1–Ir(s)": [2.64, 2.69, 2.73], "C17–Ir(s)": [1.99, 2.34], "C19–Ir(s)": [1.97]}, "own_bonds_Å": {"Ir1–N6": 2.11, "C2–N6": 1.44, "N6–C7": 1.33, "C7–C8": 1.49, "Ir1–N12": 2.04, "C7–N12": 1.34, "N12–C13": 1.44, "Ir1–C17": 2.25, "C17–O18": 1.2, "Ir1–C19": 2.0, "C19–O20": 1.19}, "bader_charge_e": -0.31, "bader_charges_e": {"Ir1": 0.62, "C2": 0.36, "N6": -1.1, "C7": 1.03, "C8": 0.02, "N12": -1.09, "C13": 0.36, "C17": 0.7, "O18": -1.09, "C19": 0.77, "O20": -1.11}, "work_function_eV": {"the_layer_alone": 4.59, "with_it": 3.97}, "wavenumbers_cm-1": "248i 46 65 67 71 91 95 116 132 141 165 171 207 211 225 236 257 271 275 335 343 383 398 456 492 535 540 565 582 794 926 1005 1056 1079 1097 1124 1144 1211 1347 1375 1391 1412 1421 1424 1432 1444 1453 1503 1538 1664 1740 2915 2927 2955 2970 2981 3013 3047 3057 3067", "to_the_nearest_spectators_Å": ["H16–H(l) 2.01", "H16–H(l) 2.09", "O18–H(l) 2.17"], "structure_Å": "Ir1 0.00 0.00 2.09; C2 1.91 1.33 4.47; H3 2.58 1.89 3.82; H4 1.73 1.93 5.37; H5 2.40 0.39 4.76; N6 0.66 1.08 3.78; C7 -0.51 0.96 4.39; C8 -0.80 1.28 5.82; H9 -0.35 2.23 6.11; H10 -0.39 0.50 6.48; H11 -1.88 1.34 5.99; N12 -1.39 0.48 3.50; C13 -2.67 -0.08 3.84; H14 -2.58 -1.02 4.40; H15 -3.27 0.64 4.42; H16 -3.21 -0.28 2.91; C17 -0.87 -2.02 1.61; O18 -1.06 -2.55 2.67; C19 1.77 -0.93 1.98; O20 2.49 -1.26 2.87; Ir(s) 1.52 -0.96 0.03; Ir(s) 0.06 1.42 -0.14; Ir(s) -1.36 -0.98 -0.01; Ir(s) 0.07 -3.31 -0.11; H(l) -3.57 -2.22 2.54; H(l) -5.23 -0.73 2.59; H(l) -1.38 -4.68 2.41"}}, "notes": ["Where a top lies below the reactants or the products, the barrier is only the rise to the higher of those.", "In RPBE the reactant lies above the free molecule at this structure, so barriers and rates from that state mean little there."], "run_times": ["a search for a fragment's layers with the learned potential PET-MAD (262 atoms): 10,130 s on 16 vCPUs (Intel Xeon).", "anneals by molecular dynamics, and relaxations with a learned potential, and not DFT (206 atoms): 60 s on one shared H100.", "relaxations with a learned potential, and not DFT (206 atoms): 1 s on one shared H100.", "rev-vdW-DF2 relaxation of a slab in our DFT code, 4 runs (206 atoms): 205 to 433 s each on 16 vCPUs (AMD EPYC, Intel Xeon).", "rev-vdW-DF2 single point on a slab in our DFT code, with a search for lower electronic states, 3 runs (206 to 226 atoms): 932 to 1,492 s each on 32 vCPUs (AMD EPYC, Intel Xeon).", "a search for a fragment's poses with the learned potential PET-MAD (170 atoms): 3,272 s on 16 vCPUs (AMD EPYC).", "a search for a step's saddles with the learned potential PET-MAD, 2 runs (170 to 226 atoms): 2,774 to 4,591 s each on 16 vCPUs (AMD EPYC, Intel Xeon).", "a search for a fragment's poses among spectators with the learned potential PET-MAD (226 atoms): 4,697 s on 16 vCPUs (Intel Xeon).", "rev-vdW-DF2 search for a saddle and its ends in our DFT code, with the learned potential PET-MAD choosing the steps (226 atoms): 1,098 s on 32 vCPUs (AMD EPYC).", "r²SCAN+rVV10 single point on a slab in our DFT code, with a search for lower electronic states, 2 runs (206 to 226 atoms): 361 to 789 s each on 32 vCPUs (AMD EPYC).", "optB88-vdW single point on a slab in our DFT code, with a search for lower electronic states, 2 runs (206 to 226 atoms): 168 to 219 s each on 32 vCPUs (AMD EPYC).", "RPBE single point on a slab in our DFT code, with a search for lower electronic states, 2 runs (206 to 226 atoms): 118 to 212 s each on 32 vCPUs (AMD EPYC, Intel Xeon).", "rev-vdW-DF2 single point on a slab in our DFT code, with a search for lower electronic states (206 atoms): 131 s on 16 vCPUs (AMD EPYC).", "rev-vdW-DF2 force constants of an adsorbate by finite differences in our DFT code, 4 runs (226 atoms): 1,797 to 3,991 s each on 16 vCPUs (AMD EPYC, Intel Xeon)."]}